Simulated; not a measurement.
{"formula": "Sr4VMoO8", "space_group": "C2/m", "property": "relaxed structure and formation energy", "method": {"name": "r²SCAN+U (U = 1 eV on V and 2.7 eV on Mo)", "program": "dft", "known_error": "On oxides and halides with a U in our tests, it missed measured formation enthalpies by 0.03 eV per atom and volumes by 1% on average. Its competing phases and elements may have used any of our builds. Put on one zero, their energies agreed within 0.13 meV per atom in nine of ten, but about one magnetic run in fifty ended in another state."}, "notes": ["A learned potential took the relaxation's first steps, and DFT finished it. No distortion of lower symmetry was looked for, except any that an order of spins or orbitals brings, so the crystal may be unstable against one.", "The hull is built from a list of measured and predicted phases of these elements, in the same method. Most of those were relaxed by a learned potential and then loosely by DFT, which in a few left the potential's cell as it was.", "The energies of the metals with a U, and of O₂, F₂ and Cl₂, each have a shift that is fitted to measured formation enthalpies.", "A label such as Sr1 counts that element's sites, in the structure's order.", "The formation energy is relative to fcc Sr (ferromagnetic in r²SCAN, unlike the real metal; the moments lower that metal by about 8 meV per Sr atom), V's fitted energy, Mo's fitted energy and O₂'s fitted energy.", "Its gap is called direct or indirect in the zone of the magnetic cell, which is twice as large as the crystal's primitive cell and folds its bands.", "The gap in r²SCAN+U may be too narrow, but a U on Mo or W can also open a gap in a crystal that is really a metal.", "r²SCAN+U can choose the wrong magnetic order, or give one to a crystal that really has none.", "With a U, an order of the d orbitals can distort a crystal far more than it really does."], "caution": "Some of these results are doubtful; see the notes after them.", "values": {"formation_energy_eV_per_atom": -2.891, "energy_above_hull_meV_per_atom": 0, "band_gap_eV": 0.86, "gap_is_direct": false, "least_direct_gap_eV": 0.88, "density_g_per_cm3": 5.38, "volume_Å3_per_atom": 13.78, "magnetic_order": "antiferromagnetic", "kind_of_order_is_decided_in_this_method": true, "net_moment_μB_per_formula_unit": 0.0, "dimensions_of_bonding": 3, "is_polar": false, "nearest_neighbours_Å": {"Mo–O": 1.89, "V–O": 1.94, "Sr–O": 2.45}, "neighbours": {"Sr1 and Sr2": "9 O at 2.45 to 2.76 Å", "V": "6 O (2 at 1.94, 2 at 1.98 and 2 at 2.02 Å) [VO₆ octahedron]", "Mo": "6 O (2 at 1.89, 2 at 1.99 and 2 at 2.05 Å) [MoO₆ octahedron]", "O1": "1 V at 2.02 Å and 5 Sr (1 at 2.45 and 4 at 2.76 Å)", "O2": "1 Mo at 2.05 Å and 5 Sr (1 at 2.45 and 4 at 2.76 Å)", "O3 and O4": "1 V at 1.94 to 1.98 Å, 1 Mo at 1.89 to 1.99 Å (V–O–Mo 180°) and 4 Sr at 2.67 to 2.71 Å"}, "shortest_distances_of_other_pairs_Å": {"Sr–V": 3.32, "Sr–Mo": 3.32, "Sr–Sr": 3.7, "V–Mo": 3.87}, "lowest_mixture_of_other_formulas": [{"formula": "Sr3V2O8", "space_group": "R-3m", "share_of_atoms": 0.464, "formation_energy_eV_per_atom": -3.057, "structure_is_from": "the Materials Project"}, {"formula": "Sr4Mo3O10", "space_group": "Pbca", "share_of_atoms": 0.304, "formation_energy_eV_per_atom": -2.695, "structure_is_by_analogy": true}, {"formula": "SrO", "space_group": "Fm-3m", "share_of_atoms": 0.214, "formation_energy_eV_per_atom": -3.05, "structure_is_from": "the Materials Project"}, {"formula": "Mo", "share_of_atoms": 0.018}], "energy_above_that_mixture_meV_per_atom": 0}, "structure": {"cell": {"a": 5.515, "b": 12.696, "c": 5.512, "beta": 90.8}, "sites": [["Sr", "4g", 0, 0.3521, 0], ["Sr", "4h", 0, 0.1458, 0.5], ["V", "2a", 0, 0, 0], ["Mo", "2d", 0, 0.5, 0.5], ["O", "4g", 0, 0.1592, 0], ["O", "4h", 0, 0.3385, 0.5], ["O", "4i", 0.246, 0, 0.7527], ["O", "4i", 0.2563, 0, 0.2554]], "relaxed_in": "r²SCAN+U (U = 1 eV on V and 2.7 eV on Mo)", "before_relaxation": {"source": "a guess, made by putting other elements into another crystal's structure, and relaxing or resizing it with learned potentials", "space_group": "Cmmm", "cell": {"a": 5.492, "b": 12.654, "c": 5.489}, "sites": [["Sr", "4i", 0, 0.3521, 0], ["Sr", "4j", 0, 0.1459, 0.5], ["V", "2a", 0, 0, 0], ["Mo", "2c", 0.5, 0, 0.5], ["O", "4i", 0, 0.1609, 0], ["O", "4j", 0, 0.3389, 0.5], ["O", "8o", 0.2504, 0, 0.2508]]}}, "notes_on_the_results": {"notes": ["The crystal's relaxation began in space group Cmmm with 14 atoms in the primitive cell, and didn't keep that symmetry.", "Through its 9 O, Sr1 shares faces with 5 Sr, 2 V and 2 Mo, edges with 4 Sr, and corners with 8 Sr and 1 V. Through its 9 O, Sr2 shares faces with 5 Sr, 2 V and 2 Mo, edges with 4 Sr, and corners with 8 Sr and 1 Mo. Through its 6 O, V shares faces with 8 Sr, and corners with 2 Sr and 4 Mo. Through its 6 O, Mo shares faces with 8 Sr, and corners with 2 Sr and 4 V.", "No other structure of this formula was found to lie lower.", "The lowest calculated mixture of competing phases rests on the fitted energy of Mo, with which that metal's compounds are usually off by 0.1 eV for each of its atoms, and seldom by over 0.3. Alloys and other metal-rich compounds of Mo are left out in r²SCAN+U, and one of them might lower the mixture.", "Occupations of the d shells' natural orbitals, out of 1 for each spin, with U = 2.7 eV on Mo and 1 eV on V: V, majority 0.91, 0.86, 0.31, 0.23, 0.18 and minority 0.26, 0.22, 0.16, 0.11, 0.10; Mo, majority 0.97, 0.44, 0.43, 0.39, 0.36 and minority 0.37, 0.35, 0.33, 0.28, 0.23.", "The electrons with a U may settle in several states, and this is the lowest that a search found in this cell. The orbitals with a U have less symmetry than the starting structure, and the atoms were free to follow."]}, "run_times": {"relaxation_and_ground_state": ["The learned potential PET-OMat, first guess at the structure, which DFT may not use (14 atoms): 8 s on 4 vCPUs (AMD EPYC).", "r²SCAN+U single point, 5 runs (14 atoms, 48 k-points, spin-polarised): 32 to 66 s each on 4 vCPUs (AMD EPYC), summing to 3.4 min.", "r²SCAN+U search for the lowest filling of the orbitals, 3 runs (spin-polarised, light settings): from 23 s (28 atoms, 12 k-points) to 6.6 min (14 atoms, 3×3×3 k-mesh) on 4 vCPUs (AMD EPYC), summing to 11 min.", "r²SCAN+U single point, 14 runs (14 atoms): from 9 s (64 k-points, light settings) to 31 s (48 k-points, spin-polarised) on 4 vCPUs (AMD EPYC), summing to 4.7 min.", "r²SCAN+U single point, 11 runs (spin-polarised): from 7 s (28 atoms, 18 k-points, light settings) to 37 s (28 atoms, 120 k-points) on 16 vCPUs (AMD EPYC), summing to 2.9 min.", "r²SCAN+U relaxation, 7 runs (spin-polarised): from 14 s (14 atoms, 108 k-points, 4 steps) to 71 s (28 atoms, 60 k-points, 9 steps) on 16 vCPUs (AMD EPYC), summing to 3.5 min.", "r²SCAN+U single point with band energies, 2 runs (28 atoms, 120 k-points, spin-polarised): 58 s (bands at 59 k-points) and 97 s (bands at 180 k-points) on 16 vCPUs (AMD EPYC).", "Together these used 3.7 vCPU-hours."]}}